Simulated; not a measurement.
{"formula": "RbBaPO4", "space_group": "Pnma", "property": "orbital make-up of the electronic states", "method": {"name": "r²SCAN, with Löwdin's projections of the states", "program": "our DFT code", "known_error": "In our tests on 61 crystals, our DFT code and VASP agreed within 0.05 eV on a centre and 1 point on a share nine times in ten, but another choice of orbitals often changes a share by 10 to 60% of itself, and typically moves a centre by 0.1 eV, or by 0.3 for an early metal's d and 0.7 for a metal's p."}, "notes": ["Our DFT code projects the states on free atoms' orbitals, made orthogonal by Löwdin's method, and our own script averages over energy, so counts and shares are approximate.", "A shell's centre is the mean energy of the middle 80% of its filled states, over all its element's atoms, and its marks are the means around their 10% and 90% points. Its count includes its share of the bonds, so a formally empty shell has one too.", "What a shell has below the lowest energy that is counted, as in the 2s bands of N, O and F, is left out, so its count can be short.", "Energies are from the valence-band top, and states are counted down to −12 eV, or −17 for Rb 4p and Ba 5p. A shell may have gaps between its marks, so its centre is a mean and needn't be a level. Weight in a distant band can pull a mark far out, and the centre too.", "The shares of the highest filled and the lowest empty state are means over any states that are degenerate with them. Those within 0.3 eV can differ, since a flatter band nearby can outweigh that state.", "The empty d shell of Ba is projected on for the shares, and not for the counts.", "The d shell of Ba is wide enough to take in part of the neighbours' states, so its weight in the filled states can be too high.", "These states are calculated without spin–orbit coupling, which would split Ba 5p and Rb 4p.", "The remaining notes are on the crystal's structure and ground state.", "The gap in r²SCAN is typically 20 to 30% too narrow, by our tests."], "caution": "Some of these results are doubtful; see the notes after them.", "values": {"filled_shells": {"Rb 4p": {"electrons_per_atom": 6.0, "centre_eV": -8.77, "lower_mark_eV": -8.9, "upper_mark_eV": -8.4}, "Ba 5p": {"electrons_per_atom": 5.9, "centre_eV": -10.36, "lower_mark_eV": -10.5, "upper_mark_eV": -9.0}, "P 3p": {"electrons_per_atom": 1.1, "centre_eV": -4.33, "lower_mark_eV": -5.0, "upper_mark_eV": -3.0}, "O 2p": {"electrons_per_atom": 5.2, "centre_eV": -2.06, "lower_mark_eV": -5.1, "upper_mark_eV": -0.2}}, "shares_within_0.3_eV_of_the_valence_band_top_percent": {"O 2p": 97, "Ba 5d": 1, "the rest": 2}, "shares_within_0.3_eV_of_the_conduction_band_bottom_percent": {"Ba 5d": 25, "P 3p": 2, "O 2p": 2, "the rest": 71}, "shares_of_the_highest_filled_state_percent": {"O 2p": 98, "the rest": 1}, "shares_of_the_lowest_empty_state_percent": {"Ba 5d": 19, "P 3p": 2, "the rest": 79}}, "structure": {"cell": {"a": 7.832, "b": 5.734, "c": 10.082}, "sites": [["Rb", "4c", 0.1562, 0.25, 0.0872], ["Ba", "4c", 0.4946, 0.25, 0.8067], ["P", "4c", 0.2319, 0.25, 0.4158], ["O", "4c", 0.0342, 0.25, 0.4168], ["O", "4c", 0.2994, 0.25, 0.5606], ["O", "8d", 0.2042, 0.5285, 0.8436]], "relaxed_in": "r²SCAN", "starting_structure": "a calculated one from the Materials Project"}, "ground_state": {"method": "r²SCAN", "program": "our DFT code", "energy_above_hull_meV_per_atom": 0, "magnetic_order": "none"}, "notes_on_the_results": {"notes": ["The highest energy at which Rb 4p holds most of the states is −8.58 eV, and the next band begins 1.70 eV above that. The highest energy at which Ba 5p holds most of the states is −10.08 eV, and the next band begins 1.10 eV above that.", "The rest of the states lies in shells that aren't named, such as most elements' outer s, or in no orbital, as between the atoms. At the conduction-band bottom it is so large that the named shells are a poor description. Most metals' empty p shells aren't projected on, so their neighbours' counts and shares take in part of that weight."]}, "run_times": {"this_property": ["Our DFT code, r²SCAN single point with density of states, 2 runs (28 atoms, 60 k-points, 420-point k-mesh for the density of states): 48 to 62 s each on 16 vCPUs (AMD EPYC).", "Of these, the runs added for the analysis of the shells (methods run: r²SCAN) used 17 vCPU-minutes.", "Of these, the runs added for the analysis of the band edges (methods run: r²SCAN) used 13 vCPU-minutes.", "A calculation may also rest on runs that weren't added for it."]}}